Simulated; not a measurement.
{"formula": "YAl7N8", "space_group": "Cm", "property": "Raman spectrum", "method": {"name": "harmonic modes at Γ, from force constants, Born charges and Raman tensors by perturbation theory in r²SCAN, with Placzek's formula for a powder's areas at 532 nm and 300 K, off resonance", "program": "The DFT code, with our own scripts for the modes, their symmetries and their areas", "known_error": "In our tests on 40 insulators, half of 110 measured Raman lines were met within 1.4%, and nine in ten within 7%; the line of largest area was the one that is measured strongest in 8 of 10 crystals (whose spectra we took from memory), and no efficiency was set against a measured one."}, "notes": ["Strongest means of largest area. Widths aren't calculated, and a narrow line may stand taller.", "Only a few kinds of bond are examined in naming a mode's motion, so it may also stretch others.", "The remaining notes are on the crystal's structure and ground state.", "The gap in r²SCAN is typically 20 to 30% too narrow, by our tests."], "caution": "Some of these results are doubtful; see the notes after them.", "structure": {"cell": {"a": 10.182, "b": 6.377, "c": 7.505, "beta": 132.21}, "sites": [["Y", "2a", 0, 0, 0], ["Al", "2a", 0.0957, 0, 0.6747], ["Al", "2a", 0.5066, 0, 0.017], ["Al", "2a", 0.5782, 0, 0.6701], ["Al", "4b", 0.2526, 0.2555, 0.5069], ["Al", "4b", 0.3453, 0.2474, 0.1841], ["N", "2a", 0.219, 0, 0.0078], ["N", "2a", 0.285, 0, 0.6752], ["N", "2a", 0.7011, 0, 0.0124], ["N", "2a", 0.7467, 0, 0.6391], ["N", "4b", 0.0348, 0.2706, 0.1953], ["N", "4b", 0.4445, 0.2547, 0.5126]], "relaxed_in": "r²SCAN", "starting_structure": "an ordered model of a disordered alloy, made by putting other elements into a structure from the Materials Project or the Crystallography Open Database and relaxing it with the learned potential PET-OMat"}, "values": {"lines_allowed_by_symmetry": 45, "strongest_line_cm-1": 749, "strongest_line_percent_of_area": 8, "strongest_line_efficiency_1e-9_per_cm_per_sr": 22, "total_efficiency_1e-9_per_cm_per_sr": 280, "lines": [{"frequency_cm-1": 148, "symmetry": "A′", "area_percent_of_strongest": 28, "kinetic_energy_and_motion": "Y 55%, Al 27%, N 19%"}, {"frequency_cm-1": 154, "symmetry": "A″", "area_percent_of_strongest": 4, "kinetic_energy_and_motion": "Y 55%, Al 26%, N 19%"}, {"frequency_cm-1": 165, "symmetry": "A′", "area_percent_of_strongest": 9, "kinetic_energy_and_motion": "Y 52%, Al 29%, N 19%"}, {"frequency_cm-1": 227, "symmetry": "A″", "area_percent_of_strongest": 3, "kinetic_energy_and_motion": "Al 70%, N 29%"}, {"frequency_cm-1": 265, "symmetry": "A′", "area_percent_of_strongest": 3, "kinetic_energy_and_motion": "Al 73%, N 24%"}, {"frequency_cm-1": 272, "symmetry": "A′", "area_percent_of_strongest": 18, "kinetic_energy_and_motion": "Al 77%, N 21%"}, {"frequency_cm-1": 275, "symmetry": "A″", "area_percent_of_strongest": 16, "kinetic_energy_and_motion": "Al 71%, N 28%"}, {"frequency_cm-1": 278, "symmetry": "A″", "area_percent_of_strongest": 6, "kinetic_energy_and_motion": "Al 78%, N 22%"}, {"frequency_cm-1": 289, "symmetry": "A′", "area_percent_of_strongest": 4, "kinetic_energy_and_motion": "Al 76%, N 19%"}, {"frequency_cm-1": 297, "symmetry": "A″", "area_percent_of_strongest": 2, "kinetic_energy_and_motion": "Al 77%, N 23%"}, {"frequency_cm-1": 300, "symmetry": "A′", "area_percent_of_strongest": 8, "kinetic_energy_and_motion": "Al 78%, N 19%"}, {"frequency_cm-1": 304, "symmetry": "A″", "area_percent_of_strongest": 6, "kinetic_energy_and_motion": "Al 74%, N 24%"}, {"frequency_cm-1": 342, "symmetry": "A″", "area_percent_of_strongest": "<1", "kinetic_energy_and_motion": "Al 79%, N 20%"}, {"frequency_cm-1": 378, "symmetry": "A′", "area_percent_of_strongest": 9, "kinetic_energy_and_motion": "Al 80%, N 16%"}, {"frequency_cm-1": 471, "symmetry": "A′", "area_percent_of_strongest": 50, "kinetic_energy_and_motion": "Al 76%, N 19%"}, {"frequency_cm-1": 477, "symmetry": "A′", "area_percent_of_strongest": 19, "kinetic_energy_and_motion": "Al 74%, N 23%"}, {"frequency_cm-1": 495, "symmetry": "A′", "area_percent_of_strongest": 76, "kinetic_energy_and_motion": "Al 63%, N 37%; stretches Al–N"}, {"frequency_cm-1": 511, "symmetry": "A′", "area_percent_of_strongest": 15, "kinetic_energy_and_motion": "Al 77%, N 18%"}, {"frequency_cm-1": 513, "symmetry": "A″", "area_percent_of_strongest": 38, "kinetic_energy_and_motion": "Al 72%, N 21%"}, {"frequency_cm-1": 518, "symmetry": "A′", "area_percent_of_strongest": 28, "kinetic_energy_and_motion": "Al 80%, N 16%"}, {"frequency_cm-1": 527, "symmetry": "A″", "area_percent_of_strongest": 14, "kinetic_energy_and_motion": "Al 77%, N 20%"}, {"frequency_cm-1": 555, "symmetry": "A″", "area_percent_of_strongest": 11, "kinetic_energy_and_motion": "N 76%, Al 24%; stretches Al–N"}, {"frequency_cm-1": 559, "symmetry": "A′", "area_percent_of_strongest": 73, "kinetic_energy_and_motion": "Al 59%, N 39%"}, {"frequency_cm-1": 572, "symmetry": "A′", "area_percent_of_strongest": 82, "kinetic_energy_and_motion": "N 72%, Al 28%; stretches Al–N"}, {"frequency_cm-1": 578, "symmetry": "A′", "area_percent_of_strongest": 31, "kinetic_energy_and_motion": "N 74%, Al 26%; stretches Al–N"}, {"frequency_cm-1": 582, "symmetry": "A″", "area_percent_of_strongest": 20, "kinetic_energy_and_motion": "N 73%, Al 26%; stretches Al–N"}, {"frequency_cm-1": 592, "symmetry": "A′", "area_percent_of_strongest": 52, "kinetic_energy_and_motion": "N 74%, Al 20%; stretches Al–N"}, {"frequency_cm-1": 593, "symmetry": "A″", "area_percent_of_strongest": 50, "kinetic_energy_and_motion": "N 67%, Al 32%; stretches Al–N"}, {"frequency_cm-1": 607, "symmetry": "A′", "area_percent_of_strongest": 37, "kinetic_energy_and_motion": "N 66%, Al 34%; stretches Al–N"}, {"frequency_cm-1": 609, "symmetry": "A″", "area_percent_of_strongest": 15, "kinetic_energy_and_motion": "N 80%, Al 18%; stretches Al–N"}, {"frequency_cm-1": 615, "symmetry": "A′", "area_percent_of_strongest": 48, "kinetic_energy_and_motion": "N 71%, Al 26%"}, {"frequency_cm-1": 631, "symmetry": "A′", "area_percent_of_strongest": 48, "kinetic_energy_and_motion": "N 76%, Al 24%; stretches Al–N"}, {"frequency_cm-1": 639, "symmetry": "A″", "area_percent_of_strongest": 26, "kinetic_energy_and_motion": "N 73%, Al 26%; stretches Al–N"}, {"frequency_cm-1": 644, "symmetry": "A′", "area_percent_of_strongest": 34, "kinetic_energy_and_motion": "N 75%, Al 22%"}, {"frequency_cm-1": 648, "symmetry": "A″", "area_percent_of_strongest": 61, "kinetic_energy_and_motion": "N 69%, Al 29%"}, {"frequency_cm-1": 655, "symmetry": "A″", "area_percent_of_strongest": 9, "kinetic_energy_and_motion": "N 78%, Al 21%; stretches Al–N"}, {"frequency_cm-1": 666, "symmetry": "A′", "area_percent_of_strongest": 12, "kinetic_energy_and_motion": "N 87%; stretches Al–N"}, {"frequency_cm-1": 680, "symmetry": "A″", "area_percent_of_strongest": 11, "kinetic_energy_and_motion": "N 76%, Al 24%; stretches Al–N"}, {"frequency_cm-1": 689, "symmetry": "A′", "area_percent_of_strongest": 4, "kinetic_energy_and_motion": "N 93%; stretches Al–N"}, {"frequency_cm-1": 696, "symmetry": "A′", "area_percent_of_strongest": 30, "kinetic_energy_and_motion": "N 88%; stretches Al–N"}, {"frequency_cm-1": 708, "symmetry": "A″", "area_percent_of_strongest": 7, "kinetic_energy_and_motion": "N 83%, Al 17%; stretches Al–N"}, {"frequency_cm-1": 718, "symmetry": "A′", "area_percent_of_strongest": 21, "kinetic_energy_and_motion": "N 94%; stretches Al–N"}, {"frequency_cm-1": 747, "symmetry": "A″", "area_percent_of_strongest": 61, "kinetic_energy_and_motion": "N 90%; stretches Al–N"}, {"frequency_cm-1": 749, "symmetry": "A′", "area_percent_of_strongest": 100, "kinetic_energy_and_motion": "N 94%"}, {"frequency_cm-1": 777, "symmetry": "A′", "area_percent_of_strongest": 81, "kinetic_energy_and_motion": "N 90%"}], "optical_modes_by_where_symmetry_allows_them": {"Raman and infrared": "26A′ + 19A″"}, "mean_electronic_permittivity": 4.62}, "ground_state": {"method": "r²SCAN", "program": "dft", "energy_above_hull_meV_per_atom": 152, "magnetic_order": "none"}, "notes_on_the_results": {"notes": ["The line at 572 cm⁻¹ is 82% as strong as the strongest, so a small error could make them change places.", "In the vibration at 749 cm⁻¹, with the largest move of an atom taken as 0.1 Å, the first-order changes of length include −0.06 to +0.09 Å for Al–N (1.85 to 2.00 Å long, and changing most at 1.87) and −0.07 to −0.04 Å for Y–N (2.13 to 2.19 Å long, and changing most at 2.13).", "Polar modes are given at their transverse frequencies, with only the Raman area that is scattered within about 15 cm⁻¹ of those. Their longitudinal and oblique waves scatter at other frequencies, up to 878 cm⁻¹, and are left out of the lines, the total and the shares.", "A separate calculation of its harmonic spectrum, by frozen waves, found no imaginary mode at its own wavevectors."]}, "run_times": {"this_property": ["r²SCAN DFPT Γ-point phonons, permittivity and Born charges with their ground state (16 atoms, 45 k-points, further k-points of its own for the field's response): 26 s on 16 vCPUs (AMD EPYC).", "r²SCAN DFPT Raman tensors and χ⁽²⁾ with their ground state (16 atoms, 18 k-points, 48-point k-mesh for the density and further k-points of its own for the field's response): 56 s on 16 vCPUs (AMD EPYC).", "Together these used 22 vCPU-minutes."]}}